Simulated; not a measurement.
{"formula": "KAuPSeS2", "space_group": "C2/m", "property": "orbital make-up of the electronic states", "method": {"name": "r²SCAN+rVV10, with Löwdin's projections of the states", "program": "our DFT code", "known_error": "In our tests on 61 crystals, our DFT code and VASP agreed within 0.05 eV on a centre and 1 point on a share nine times in ten, but another choice of orbitals often changes a share by 10 to 60% of itself, and typically moves a centre by 0.1 eV, or by 0.3 for an early metal's d and 0.7 for a metal's p."}, "notes": ["Our DFT code projects the states on free atoms' orbitals, made orthogonal by Löwdin's method, and our own script averages over energy, so counts and shares are approximate.", "A shell's centre is the mean energy of the middle 80% of its filled states, over all its element's atoms, and its marks are the means around their 10% and 90% points. Its count includes its share of the bonds, so a formally empty shell has one too.", "Energies are from the valence-band top, and states are counted down to −12 eV, or −17 for K 3p, P 3p, Se 4p and S 3p. A shell may have gaps between its marks, so its centre is a mean and needn't be a level. Weight in a distant band can pull a mark far out, and the centre too.", "The shares of the highest filled and the lowest empty state are means over any states that are degenerate with them. Those within 0.3 eV can differ, since a flatter band nearby can outweigh that state.", "These states are calculated without spin–orbit coupling, which would split Au 5d and Se 4p.", "The remaining notes are on the crystal's structure and ground state.", "The gap in r²SCAN+rVV10 is typically 20 to 30% too narrow, by our tests."], "caution": "Some of these results are doubtful; see the notes after them.", "values": {"filled_shells": {"K 3p": {"electrons_per_atom": 6.0, "centre_eV": -13.15, "lower_mark_eV": -13.3, "upper_mark_eV": -12.9}, "Au 5d": {"electrons_per_atom": 9.6, "centre_eV": -3.16, "lower_mark_eV": -5.0, "upper_mark_eV": -1.6}, "P 3p": {"electrons_per_atom": 3.0, "centre_eV": null, "lower_mark_eV": null, "upper_mark_eV": -2.6}, "Se 4p": {"electrons_per_atom": 4.6, "centre_eV": -1.71, "lower_mark_eV": -5.5, "upper_mark_eV": -0.4}, "S 3p": {"electrons_per_atom": 4.6, "centre_eV": -3.17, "lower_mark_eV": -6.8, "upper_mark_eV": -0.8}}, "shares_within_0.3_eV_of_the_valence_band_top_percent": {"Se 4p": 49, "S 3p": 38, "Au 5d": 8, "P 3p": 1, "the rest": 4}, "shares_within_0.3_eV_of_the_conduction_band_bottom_percent": {"P 3p": 18, "S 3p": 15, "Se 4p": 7, "Au 5d": 3, "the rest": 57}, "shares_of_the_highest_filled_state_percent": {"S 3p": 35, "Se 4p": 34, "Au 5d": 21, "the rest": 10}, "shares_of_the_lowest_empty_state_percent": {"S 3p": 17, "P 3p": 15, "Se 4p": 5, "Au 5d": 3, "the rest": 60}}, "structure": {"cell": {"a": 12.072, "b": 6.875, "c": 7.892, "beta": 115.69}, "sites": [["K", "4i", 0.2041, 0, 0.7219], ["Au", "4g", 0, 0.2449, 0], ["P", "4i", 0.4735, 0, 0.3445], ["Se", "4i", 0.2778, 0, 0.1893], ["S", "8j", 0.0619, 0.2513, 0.3204]], "relaxed_in": "r²SCAN+rVV10", "starting_structure": "a calculated one from the Open Quantum Materials Database"}, "ground_state": {"method": "r²SCAN+rVV10", "program": "our DFT code", "energy_above_hull_meV_per_atom": 2, "magnetic_order": "none"}, "notes_on_the_results": {"notes": ["Part of P 3p lies far down, among the s bands, which pull its lower mark down to −13.5 eV, and can pull its centre too, which comes out at −6.98 eV, so neither is given as a value.", "The highest energy at which K 3p holds most of the states is −12.98 eV, with no empty range between that and the next filled states.", "The rest of the states lies in shells that aren't named, such as most elements' outer s, or in no orbital, as between the atoms. At the conduction-band bottom it is so large that the named shells are a poor description. Most metals' empty p shells aren't projected on, so their neighbours' counts and shares take in part of that weight."]}, "run_times": {"this_property": ["Our DFT code, r²SCAN+rVV10 single point with density of states (12 atoms, 100 k-points, 800-point k-mesh for the density of states): 52 s on 16 vCPUs (Intel Xeon)."]}}